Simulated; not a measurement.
{"formula": "Au6ZnGa2", "space_group": "C2/m", "property": "Bader charges", "method": {"name": "r²SCAN, with Bader's analysis of the density", "program": "our DFT code", "known_error": "In our tests on over 100 crystals, our DFT code's and VASP's mean charges of an element differed by 0.01 e in the median, and by about 0.3 e at most, in perchlorates, where our DFT code's match a calculation with all the electrons."}, "notes": ["Sites are numbered by element in the order of the structure's list, and are given only where an element's atoms differ by 0.05 e or more.", "A Bader charge is not an oxidation state: in a salt it's usually smaller, and in an alloy it also counts how the atoms share the space.", "Our own script averages the atoms' charges, and gives any maximum of the density on a bond between two like atoms of a non-metal or metalloid to those atoms.", "Electrons between the atoms, as in an electride, count as an atom's unless the density has a maximum there.", "The values leave out spin–orbit coupling."], "values": {"mean_charges_e": {"Au": -0.34, "Zn": 0.6, "Ga": 0.72}, "charges_of_unlike_sites_e": {"Au1": -0.29, "Au2": -0.44, "Au3": -0.3}, "mean_basin_volumes_Å3": {"Au": 20.3, "Zn": 11.7, "Ga": 13.2}}, "structure": {"cell": {"a": 11.65, "b": 4.609, "c": 7.49, "beta": 127.45}, "sites": [["Au", "4i", 0.1665, 0, 0.8498], ["Au", "4i", 0.2973, 0, 0.3346], ["Au", "4i", 0.4899, 0, 0.178], ["Zn", "2a", 0, 0, 0], ["Ga", "4i", 0.1269, 0, 0.4565]], "relaxed_in": "r²SCAN", "starting_structure": "a calculated one from the Alexandria database"}, "ground_state": {"method": "r²SCAN", "program": "our DFT code", "energy_above_hull_meV_per_atom": 58, "magnetic_order": "none"}, "run_times": {"this_property": ["Our DFT code, r²SCAN single point with Bader charges (9 atoms, 576 k-points): 23 s on 16 vCPUs (AMD EPYC)."]}}